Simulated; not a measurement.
{"formula": "Cs4Mg3Cl10", "space_group": "I4/mmm", "property": "spin–orbit splittings at the band edges", "method": {"name": "r²SCAN with spin–orbit coupling", "program": "dft", "known_error": "In our tests on 11 semiconductors with no atom heavier than tellurium, r²SCAN's split-off energies were typically 5% under the measured ones (in Carrier and Wei, arXiv:cond-mat/0403409), while its gaps are usually too narrow, and its spin splittings have had only one test against measurement (Sakano et al., arXiv:1205.3005)."}, "notes": ["The bands, and so the gap, were made self-consistent with spin–orbit coupling, with no atom moved.", "The crystal has an inversion, which with time reversal keeps every level twofold, so no band's spins are split.", "Coordinates of k are in the reciprocal axes of the conventional cell.", "The remaining notes are on the crystal's structure and ground state.", "The gap of a halide in r²SCAN+rVV10 is typically 25 to 35% too narrow, by our tests."], "structure": {"cell": {"a": 5.047, "c": 36.934}, "sites": [["Cs", "4e", 0, 0, 0.2982], ["Cs", "4e", 0, 0, 0.4323], ["Mg", "2a", 0, 0, 0], ["Mg", "4e", 0, 0, 0.1373], ["Cl", "4c", 0, 0.5, 0], ["Cl", "4e", 0, 0, 0.0683], ["Cl", "4e", 0, 0, 0.2044], ["Cl", "8g", 0, 0.5, 0.1359]], "relaxed_in": "r²SCAN+rVV10", "starting_structure": "a calculated one from the Alexandria database"}, "values": {"r²SCAN_gap_without_the_coupling_eV": 5.28, "r²SCAN_gap_with_the_coupling_eV": 5.27, "valence_top_at": "zone-boundary point k = (0.5, 0.5, 0)", "conduction_bottom_at": "Γ", "valence_spin_splitting_meV": 0, "valence_spin_splitting_coefficient_α_eV_Å": 0, "conduction_spin_splitting_meV": 0, "conduction_spin_splitting_coefficient_α_eV_Å": 0}, "ground_state": {"method": "r²SCAN+rVV10", "program": "dft", "energy_above_hull_meV_per_atom": 7, "magnetic_order": "none"}, "notes_on_the_results": {"notes": ["Without the coupling, neither edge is a threefold level that lies clear of the other bands, so no split-off energy is given."]}, "run_times": {"this_property": ["r²SCAN single point, 2 runs (17 atoms): 8 s (25 k-points) and 12 s (81 k-points) on 4 vCPUs (Intel Xeon).", "r²SCAN single point with band energies (17 atoms, 25 k-points, bands at 30 k-points): 7 s on 16 vCPUs (AMD EPYC).", "r²SCAN single point with band energies (17 atoms, 25 k-points, bands at 12 k-points): 13 s on 4 vCPUs (Intel Xeon).", "r²SCAN+SOC single point with band energies (17 atoms, 25 k-points, with a search for the band edges over many further k-points): 12 s on 16 vCPUs (AMD EPYC).", "Together these used 7.3 vCPU-minutes."]}}